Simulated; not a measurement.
{"formula": "Co2MnGe", "space_group": "Fm-3m", "property": "relaxed structure and ground state", "method": {"name": "RPBE", "program": "dft", "in_general": "The crystal is relaxed with density functional theory in a plane-wave PAW code, using RPBE, a GGA functional, with spin. DFT starts from a learned potential's guess (PET-MAD or PET-OMat) where that lies near the starting structure, and from the starting structure too where the guess goes far. A few collinear magnetic orders are tried wherever a moment survives, and the relaxation keeps the starting symmetry unless such an order lowers it. All this is at 0 K, for perfectly ordered crystals, without zero-point energy, spin–orbit coupling, a Hubbard U or long-range dispersion forces."}, "values": {"volume_Å3_per_atom": 12.07, "density_g_per_cm3": 8.44, "formation_energy_eV_per_atom": -0.235, "band_gap_eV": 0.0, "magnetic_order": "ferromagnetic", "net_spin_moment_μB_per_formula_unit": 5.0, "largest_atomic_spin_moment_μB": 3.04}, "structure": {"cell": {"a": 5.78}, "sites": [["Co", "8c", 0.25, 0.25, 0.25], ["Mn", "4a", 0, 0, 0], ["Ge", "4b", 0.5, 0.5, 0.5]], "relaxed_in": "RPBE", "starting_structure": "a calculated one from the Materials Project", "before_relaxation": {"space_group": "Fm-3m", "cell": {"a": 5.686}, "sites": [["Co", "8c", 0.25, 0.25, 0.25], ["Mn", "4a", 0, 0, 0], ["Ge", "4b", 0.5, 0.5, 0.5]]}}, "notes_on_the_results": {"notes": ["Relaxed Co₂MnGe: space group Fm-3m, 4 atoms in the primitive cell, 12.07 Å³ per atom, 8.44 g/cm³", "Neighbours: Co has 4 Mn at 2.50 Å, 4 Ge at 2.50 Å and 6 Co at 2.89 Å. Mn has 8 Co at 2.50 Å and 6 Ge at 2.89 Å. Ge has 8 Co at 2.50 Å and 6 Mn at 2.89 Å.", "Formation energy: −0.235 eV per atom, from ferromagnetic hcp Co (space group P6_3/mmc), α-Mn (space group I-43m, taken as ferrimagnetic, unlike the real metal) and Ge (space group Fd-3m).", "Magnetism: ferromagnetic, with a net moment of 5.00 μB per formula unit (μ₀M = 1.208 T). The moments within atomic spheres, whose radii are about 0.4 of each atom's shortest bond and so grow with it, are Co 1.02, Mn 3.04, Ge −0.04 μB.", "This is the lowest state found from eight collinear starts. On the structure relaxed from parallel spins, rougher runs with fewer k-points give the states these energies in meV per Co or Mn atom, by the share of Mn–Mn pairs that are opposed: parallel, 0; half at 4.09 Å and 2/3 at 5.78 Å, +108; 2/3 at 4.09 Å and none at 5.78 Å, +135; half at 4.09 Å and all at 5.78 Å, +135. One opposed order ends in a cell of another shape, which differs from this one by a strain of up to 12%, and lies 110 meV per Co or Mn atom above this state. That isn't a coupling of the spins, so the list's differences are counted instead. An order that turns over less often, as with two layers up and two down, or unevenly, as with one spin in four, lies closer to parallel spins, at +108 meV per Co or Mn atom in the rougher runs, but isn't counted as the best other state. The list leaves out further states, from +160 up.", "Band gap (RPBE): none, so it is a metal. The density of states at the Fermi level, averaged over about 0.1 eV, is 0.34 per eV per atom. Its spin polarisation is 95%, in favour of the majority spin. It is on the verge of being a half-metal, and isn't counted as one: the minority spin has a gap of 0.61 eV, with the Fermi level within 0.05 eV of its lower edge."]}, "run_times": {"this_calculation": ["RPBE single point, 9 runs (spin-polarised): from 3 s (4 atoms, 9×9×9 k-mesh, light settings) to 64 s (8 atoms, 968 k-points) on 4 vCPUs, summing to 2.8 min.", "RPBE relaxation, 4 runs (spin-polarised): from 12 s (8 atoms, 384 k-points, 3 steps) to 1.8 min (8 atoms, 392 k-points, 9 steps) on 4 vCPUs, summing to 3.0 min.", "RPBE relaxation, 2 runs (8 atoms, 392 k-points, spin-polarised): 13 s (11 steps) and 14 s (3 steps) on 16 vCPUs (Intel Xeon).", "RPBE single point, 3 runs (spin-polarised, light settings): from 4 s to 13 s (both of those: 4 atoms, 9×9×9 k-mesh) on 4 vCPUs (AMD EPYC), summing to 23 s.", "RPBE single point with band energies, 2 runs (4 atoms, 16×16×16 k-mesh, spin-polarised): 21 s (bands at 5 k-points) and 24 s (bands at 145 k-points) on 4 vCPUs (Intel Xeon).", "Together these used 35 vCPU-minutes."]}}